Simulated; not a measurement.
{"formula": "Cs2AsOF5", "space_group": "I4mm", "property": "band gap under pressure", "method": {"name": "r²SCAN, from cells of slightly less and more volume with the shape and atoms relaxed, at 0 K", "program": "dft", "known_error": "In our tests of r²SCAN on nine mostly stiff crystals without moments, the gap's dE/d ln V was on average 1.0 eV from the measured one and its dE/dP 7 meV per GPa, though a soft crystal's error per GPa can be many times that."}, "notes": ["The remaining notes are on the crystal's structure and ground state.", "The gap of a halide in r²SCAN is typically 25 to 35% too narrow, by our tests."], "caution": "Some of these results are doubtful; see the notes after them.", "values": {"gap_slope_with_pressure_meV_per_GPa": 2.3, "gap_slope_with_log_volume_eV": -0.04, "least_direct_gap_slope_with_log_volume_eV": -0.26, "hydrostatic_bulk_modulus_GPa": 18.3}, "structure": {"cell": {"a": 6.247, "c": 9.434}, "sites": [["Cs", "4b", 0, 0.5, 0], ["As", "2a", 0, 0, 0.2358], ["O", "2a", 0, 0, 0.0601], ["F", "2a", 0, 0, 0.4285], ["F", "8c", 0.2031, 0.2031, 0.2582]], "relaxed_in": "r²SCAN", "starting_structure": "a calculated one from the Alexandria database"}, "ground_state": {"method": "r²SCAN", "program": "dft", "energy_above_hull_meV_per_atom": 0, "band_gap_eV": 4.21, "magnetic_order": "none"}, "notes_on_the_results": {"notes": ["With 2% less and more volume (steps of 0.02 in ln V), and the shape and atoms relaxed, the pressure changes by +0.39 and −0.35 GPa, which is a bulk modulus of 18.3 GPa. Each 1% of volume changes a by 0.34% and c by 0.32%.", "The r²SCAN gap changes by 0 meV when squeezed and by −2 meV when stretched, so dE/d ln V is −0.04 eV and dE/dP is 2.3 meV per GPa. The two sides differ, so that slope is rough.", "The least direct gap changes by +4 meV when squeezed and by −6 meV when stretched, so its dE/d ln V is −0.26 eV and its dE/dP is 14.3 meV per GPa.", "A slope of under 1 eV in the volume is within the method's error, so even its sign is unsure."]}, "run_times": {"this_property": ["r²SCAN relaxation in a fixed cell, 5 runs (9 atoms, 200 k-points): from 13 s (1 step) to 55 s (5 steps) on 4 vCPUs (Intel Xeon), summing to 2.7 min.", "r²SCAN single point with band energies, 3 runs (9 atoms, 75 k-points, bands at 37 k-points): 9 to 14 s each on 4 vCPUs (Intel Xeon), summing to 32 s.", "Together these used 13 vCPU-minutes."]}}